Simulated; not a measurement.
{"formula": "FeCrO2F2", "space_group": "Pmm2", "property": "effective masses", "method": {"name": "r²SCAN+U+rVV10 without spin–orbit coupling or phonons, as the bare bands' conductivity masses, averaged over each edge's carriers at 300 K", "program": "The DFT code and BoltzTraP2 26.3.1"}, "notes": ["The layers lie in the ab plane.", "A carrier's mass is the harmonic mean over directions.", "The distance to the next band is the least at one k-point, among the states within 0.1 eV of the edge.", "The moments are held in their order, which a real crystal may have lost at 300 K. Another order, even of nearly the same energy, can halve or double a heavy mass.", "Values are capped at 50 mₑ. A heavier mass is only rough, and the interpolation's noise can make it far too light.", "These masses can depend strongly on the U, and with the same U two codes differed by a quarter in one of our tests. Real carriers in such a crystal may hop as small polarons, which are left out.", "The remaining notes are on the crystal's structure and ground state.", "In our tests on oxides, the gap in r²SCAN with a U missed measured ones by 0.5 eV on average, and was about as often too wide as too narrow.", "r²SCAN+U+rVV10 can choose the wrong magnetic order, or give one to a crystal that really has none."], "caution": "Some of these results are doubtful; see the notes after them.", "values": {"electron_mass_mₑ": 4.0, "electron_masses_by_direction_mₑ": {"along a": 1.4, "along b": "over 50", "along c": "over 50"}, "electron_mass_within_layers_mₑ": 2.7, "electron_density_of_states_mass_mₑ": 11, "effective_density_of_conduction_states_at_300_K_per_cm3": 9.3e+20, "distance_to_the_next_conduction_band_of_its_spin_eV": 0.23, "hole_mass_mₑ": 3.5, "hole_masses_by_direction_mₑ": {"along b": 1.3, "along a": 11, "along c": "over 50"}, "hole_mass_within_layers_mₑ": 2.3, "hole_density_of_states_mass_mₑ": 8.3, "effective_density_of_valence_states_at_300_K_per_cm3": 6e+20, "distance_to_the_next_valence_band_of_its_spin_eV": 0.15}, "structure": {"cell": {"a": 3.029, "b": 3.865, "c": 5.572}, "sites": [["Fe", "1a", 0, 0, 0], ["Cr", "1d", 0.5, 0.5, 0.3198], ["O", "1b", 0, 0.5, 0.0843], ["O", "1c", 0.5, 0, 0.2503], ["F", "1b", 0, 0.5, 0.5402], ["F", "1c", 0.5, 0, 0.7777]], "relaxed_in": "r²SCAN+U+rVV10 (U = 2.5 eV on Fe and 1 eV on Cr)", "starting_structure": "a calculated one from the Open Quantum Materials Database"}, "ground_state": {"method": "r²SCAN+U+rVV10", "program": "dft", "energy_above_hull_meV_per_atom": 64, "magnetic_order": "antiferromagnetic"}, "notes_on_the_results": {"notes": ["Electrons: 1.36 mₑ along a, 130 along b and 4500 along c, with a harmonic mean of 4.04. Within the layers the mass runs from 1.36 mₑ along a to 130 along b, with a harmonic mean of 2.70, or 2.65 with the heavier counted as 50. Their density-of-states mass, with all bands and valleys, is 11.1 mₑ. At the edge's own wavevector, the next band of its spin lies 0.33 eV higher. Among the states within 0.1 eV of the edge, that vertical distance falls to about 0.23 eV.", "Holes: 1.31 mₑ along b, 10.6 along a and 220 along c, with a harmonic mean of 3.48. Within the layers the mass runs from 1.31 mₑ along b to 10.6 along a, with a harmonic mean of 2.33. Their density-of-states mass, with all bands and valleys, is 8.31 mₑ. At the edge's own wavevector, the next band of its spin lies 0.31 eV lower. Among the states within 0.1 eV of the edge, that vertical distance falls to about 0.15 eV.", "The magnetic cell is twice as large as the crystal's primitive cell. That folds the bands, so the next band can be the same one, brought from another wavevector."], "on_the_method": {"known_error": "We have no test on magnets or on bands as narrow as its electrons' and holes', whose masses depend strongly on the functional and the U, and whose real carriers often hop as small polarons."}}, "run_times": {"this_property": ["r²SCAN+U+rVV10 single point with band energies, 6 runs (12 atoms, 300 k-points, spin-polarised): from 13 s (bands at 2 k-points) to 33 s (bands at 320 k-points) on 16 vCPUs (AMD EPYC), summing to 2.7 min.", "BoltzTraP2, band interpolation and Boltzmann transport (12 atoms, 10 bands, 624 irreducible k-points): 18 s on 4 vCPUs (AMD EPYC).", "Together these used 45 vCPU-minutes."]}}